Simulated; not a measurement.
{"formula": "NH4Zn(HPO4)(H2PO4)", "space_group": "P2_1/c", "property": "band gap under pressure", "method": {"name": "r²SCAN+rVV10, from cells of slightly less and more volume with the shape and atoms relaxed, at 0 K", "program": "dft", "known_error": "In our tests of r²SCAN on nine mostly stiff crystals without moments, the gap's dE/d ln V was on average 1.0 eV from the measured one and its dE/dP 7 meV per GPa, though a soft crystal's error per GPa can be many times that."}, "notes": ["Its molecules, chains or layers are only weakly bound to one another, so the modulus, and any slope per GPa, is rough.", "The remaining notes are on the crystal's structure and ground state.", "The gap in r²SCAN+rVV10 is typically 20 to 30% too narrow, by our tests."], "structure": {"cell": {"a": 7.528, "b": 13.106, "c": 8.737, "beta": 121.97}, "sites": [["N", "4e", 0.1763, 0.2482, 0.0472], ["H", "4e", -0.0083, 0.1243, 0.2153], ["H", "4e", 0.0665, 0.1967, 0.9589], ["H", "4e", 0.1048, 0.1909, 0.5667], ["H", "4e", 0.2672, 0.2265, 0.4996], ["H", "4e", 0.2525, 0.5986, 0.6882], ["H", "4e", 0.2727, 0.2146, 0.1701], ["H", "4e", 0.4319, 0.6631, 0.042], ["Zn", "4e", 0.3571, 0.5019, 0.2424], ["P", "4e", 0.1077, 0.5344, 0.8334], ["P", "4e", 0.3924, 0.6704, 0.505], ["O", "4e", 0.0972, 0.0637, 0.684], ["O", "4e", 0.1246, 0.0816, 0.3095], ["O", "4e", 0.1133, 0.5943, 0.6811], ["O", "4e", 0.1621, 0.6951, 0.3931], ["O", "4e", 0.301, 0.563, 0.0157], ["O", "4e", 0.4484, 0.6126, 0.6806], ["O", "4e", 0.4816, 0.612, 0.4096], ["O", "4e", 0.5208, 0.7256, 0.0674]], "relaxed_in": "r²SCAN+rVV10", "starting_structure": "a measured one from the Crystallography Open Database"}, "values": {"gap_slope_with_pressure_meV_per_GPa": 99.1, "gap_slope_with_log_volume_eV": -2.8, "least_direct_gap_slope_with_log_volume_eV": -2.8, "hydrostatic_bulk_modulus_GPa": 28.3}, "ground_state": {"method": "r²SCAN+rVV10", "program": "dft", "energy_above_hull_meV_per_atom": 3, "band_gap_eV": 5.29, "magnetic_order": "none"}, "notes_on_the_results": {"notes": ["With 2% less and more volume (steps of 0.02 in ln V), and the shape and atoms relaxed, the pressure changes by +0.59 and −0.54 GPa, which is a bulk modulus of 28.3 GPa. Each 1% of volume changes a by 0.16%, b by 0.31% and c by 0.68%, and the angles too.", "The r²SCAN+rVV10 gap changes by +56 meV when squeezed and by −56 meV when stretched, so dE/d ln V is −2.80 eV and dE/dP is 99.1 meV per GPa.", "The least direct gap changes by +56 meV when squeezed and by −57 meV when stretched, so its dE/d ln V is −2.80 eV and its dE/dP is 99.0 meV per GPa.", "The remaining notes are on the crystal's structure and ground state.", "Its volume ends 7% smaller and its cell's c ends 6% shorter than in the measured structure from which it began. The calculation leaves out thermal and zero-point expansion."]}, "run_times": {"this_property": ["r²SCAN+rVV10 relaxation in a fixed cell, 7 runs (76 atoms, 60 k-points): from 42 s (6 steps) to 2.1 min (8 steps) on 16 vCPUs, summing to 8.6 min.", "r²SCAN+rVV10 single point with band energies, 3 runs (76 atoms, bands at 18 k-points): from 25 s (20 k-points) to 33 s (12 k-points) on 16 vCPUs (Intel Xeon), summing to 85 s.", "Together these used 2.7 vCPU-hours."]}}